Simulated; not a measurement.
{"formula": "B6As", "space_group": "R-3m", "property": "band gap's change with temperature", "method": {"name": "the non-adiabatic theory of Allen, Heine and Cardona, with r²SCAN's electrons and harmonic phonons from displaced atoms in a supercell, and a learned potential's thermal expansion", "program": "VASP 6.6.1, with our DFT code for the Born charges, the electronic permittivity and the expansion's effect on the gap; UPET 0.3.1 for the learned potentials; phonopy 4.13.0 to test the phonons; and our own scripts for the force constants, the longest polar waves, Fröhlich's estimate and the expansion", "known_error": "In our tests on tetrahedral group IV, III–V and II–VI semiconductors, 12 slopes near 300 K were typically 12% off measurement, mostly too gentle, and 15 zero-point shifts 40% off (most against the values in Miglio et al., arXiv:2011.12765), mostly too large in size, but other crystals may err far more: in LiH the method missed nearly all of the gap's measured fall from 0 to 300 K."}, "notes": ["Each shift, and each change of the cell, is from the static crystal, whose atoms are at rest. A band edge's shift is positive upward in energy. The edges' wave vectors are the ground state's, and a real or warm crystal may order its valleys otherwise. Excitons, spin–orbit coupling and the phonons' anharmonicity are left out.", "The thermal expansion is by the quasi-harmonic approximation to first order, in the learned potential PET-OMAD, on a structure that the potential relaxed and DFT didn't. Its strains are put on the cell that is given, and DFT gives their effect on the gap.", "Such potentials' expansions are typically 10 to 20% off measurement, and sometimes far more, and they often err on which axis expands more.", "The phonons were calculated in one supercell, of 126 atoms and with one wave vector for its electrons, and interpolated to a mesh of 16×16×16, with a correction for longer polar waves.", "Fröhlich's binding, αħω, is what the field of the polar phonons alone would give a carrier at its band edge, and is only for comparison. Its mass is the square of the mean of √m over directions and over the edge's bands, a polar phonon's energy from the edge.", "A band edge's k is in the reciprocal vectors of the cell that is given.", "The gap at 300 K is the ground state's gap plus the shift, so it has that gap's error.", "The remaining notes are on the crystal's structure and ground state.", "The gap in r²SCAN is typically 20 to 30% too narrow, by our tests."], "structure": {"cell": {"a": 6.132, "c": 11.896}, "sites": [["B", "18h", 0.1033, 0.8967, 0.3816], ["B", "18h", 0.1503, 0.8497, 0.5279], ["As", "6c", 0, 0, 0.1004]], "relaxed_in": "r²SCAN", "starting_structure": "a calculated one from the Materials Project"}, "values": {"slope_at_300_K_meV_per_K": -0.23, "zero_point_shift_meV": -172, "shift_at_300_K_meV": -202, "change_from_0_to_300_K_meV": -30, "band_gap_at_300_K_in_r²SCAN_eV": 2.67, "by_vibrations_at_a_fixed_lattice": {"slope_at_300_K_meV_per_K": -0.22, "zero_point_shift_meV": -153, "shift_at_300_K_meV": -182}, "by_thermal_expansion": {"slope_at_300_K_meV_per_K": -0.02, "zero_point_shift_meV": -18, "shift_at_300_K_meV": -21}, "valence_edge_at_a_fixed_lattice": {"at": "the zone-boundary point k = (0, 0, 1.5)", "slope_at_300_K_meV_per_K": 0.1, "zero_point_shift_meV": 84, "shift_at_300_K_meV": 96}, "conduction_edge_at_a_fixed_lattice": {"at": "the zone-boundary point k = (0.5, 0, 0.5)", "slope_at_300_K_meV_per_K": -0.12, "zero_point_shift_meV": -69, "shift_at_300_K_meV": -86}, "frohlich_coupling": {"hole": 0.079, "electron": 0.063}, "frohlich_binding_meV": {"hole": 4, "electron": 3}, "frohlich_mass_m_e": {"hole": 0.61, "electron": 0.39}, "mean_electronic_permittivity": 7.4, "mean_static_permittivity": 7.8, "mean_polar_phonon_meV": 47, "mean_phonon_meV": 81, "rms_displacement_along_one_axis_pm": {"B": {"0 K": 5.0, "300 K": 5.8}, "As": {"0 K": 3.2, "300 K": 4.9}}, "volume_change_in_a_learned_potential_percent": {"0 K": 1.21, "300 K": 1.34}, "axes_change_at_300_K_in_a_learned_potential_percent": {"a": 0.41, "c": 0.51}}, "measured": ["The measured band gap is 3.47 eV, an indirect gap, extrapolated to 0 K, by photoluminescence, on bulk crystals, taken here to be of the form with space group R-3m (Klein et al., Journal of Applied Physics, 2012).", "A measured gap includes the effects of vibrations and of spin–orbit coupling, which usually narrow it, and an optical one is lower again by the exciton's binding. Where the gap is indirect, a value that isn't said to be direct or indirect may be the lowest direct gap.", "Measured: band gap 3.2 eV."], "ground_state": {"method": "r²SCAN", "program": "our DFT code", "energy_above_hull_meV_per_atom": 0, "band_gap_eV": 2.88, "magnetic_order": "none"}, "notes_on_the_results": {"notes": ["A second learned potential, PET-MAD, gives its own expansion, likewise of a structure that it relaxed, which moves the gap by −11 meV at 0 K and −13 meV at 300 K, with a slope of −0.012 meV/K.", "Halving that mesh moves the shifts at 0 and 300 K by 2 and 1 meV, and the slope by 0.01 meV/K.", "In VASP's runs for the vibrations, the gap between the wave vectors of the ground state's edges is 2.87 eV before any shift."]}, "run_times": {"this_property": ["Our DFT code, r²SCAN single point, 8 runs (14 atoms): from 5 s (5×5×5 k-mesh) to 16 s (7×7×7 k-mesh) on 4 vCPUs, summing to 1.8 min.", "Our DFT code, r²SCAN DFPT permittivity and Born charges with their ground state (14 atoms, 5×5×5 k-mesh, further k-points of its own for the field's response): 33 s on 4 vCPUs (Intel Xeon).", "The learned potential PET-OMAD, relaxation, and quasi-harmonic phonons in supercells (14-atom unit cell): 87 s on 4 vCPUs (Intel Xeon).", "Our DFT code, r²SCAN single point with band energies, 7 runs (14 atoms, 80 k-points, bands at 44 k-points): 10 to 15 s each on 4 vCPUs (Intel Xeon), summing to 89 s.", "The learned potential PET-MAD, relaxation, and quasi-harmonic phonons in supercells (14-atom unit cell): 2.2 min on 4 vCPUs (Intel Xeon).", "Our DFT code, r²SCAN single point with band energies, 5 runs (14 atoms, 80 k-points): from 4 s (bands at 12 k-points) to 6 s (bands at 22 k-points) on 4 vCPUs (AMD EPYC), summing to 26 s."]}}